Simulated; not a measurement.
{"material": "P4mm BaTiO₃(110), distorted by relaxation, on Im-3m Nb(110)", "what": "A dielectric film's permittivity, and the inverse capacitance of its ideal interface, calculated in r²SCAN+rVV10", "check_against_measurements": "The interface capacitance from this method failed its check against measurements, so it is only an ideal, abrupt interface's and shouldn't be taken for a real device's. On six measured capacitors it did worse than guessing, being about 60 m²/F too low for two of amorphous Al₂O₃, for which sapphire stood in, and from 7 too low to 9 too high for the others. The permittivities were far better than guessing, but also missed the bars that were set beforehand: the static one through a few crystals with soft modes, and the electronic one narrowly.", "cell": {"method": "Both lattices are from r²SCAN+rVV10 in VASP, and the electrode is strained to fit the film. This is the pair's smallest fit, whose faces needn't be those that would grow. The learned potential PET-MAD, with D3's dispersion, relaxed 32 placings and chose the endings and how the two lie. r²SCAN+rVV10 in our DFT code then relaxed the stack to 0.01 eV/Å, within any symmetry that it nearly had, and with the electrode's last 3 Å held where that potential left it. The DFT runs have no spin. It wasn't searched for unstable modes, and nothing tests whether the two would react.", "film": {"bulk_lattice_lengths_A": [3.976, 3.976, 4.038], "atoms": 80, "thickness_between_outer_atoms_A": 22.5, "plane_at_the_interface_before_relaxing": "2 O"}, "electrode": {"bulk_lattice_lengths_A": [3.294, 3.294, 3.294], "atoms": 30, "thickness_between_outer_atoms_A": 9.5, "plane_at_the_interface_before_relaxing": "6 Nb", "strain_in_the_plane": "+0.1% and −1.5%"}, "shortest_distance_across": "2.09 Å, from the electrode's Nb to the film's O"}, "warnings": ["Some of these results are doubtful; see the notes after them."], "with_frozen_ions": {"method": "r²SCAN+rVV10, with electrons and then holes drawn in by a charged sheet over the film. The ions are frozen.", "program": "our DFT code", "no_value": "The gate changed the filling of the film's own levels by more than our limit, which is 2% of the added carriers, with both electrons and holes. That says nothing of a real stack's leakage, since this functional's gaps are too narrow and the levels may belong to the film's cut faces."}, "bulk_crystal": {"method": "The dielectric response of the film's bulk crystal in r²SCAN+rVV10, along the film's normal, at 0 K and in a fixed cell", "program": "our DFT code", "known_error": "Against measurements, the electronic value was 5% too high on average (41 crystals). The static one was a median of 5% off (43), but up to 60% too high where a mode is soft, and over three times too high in rutile.", "why_null": "The crystal has an unstable mode at 0 K, and so no static permittivity.", "pressure_at_this_lattice_GPa": 0.0, "static_permittivity": null, "electronic_permittivity": 5.81}, "structure": {"about": "As relaxed above. The first 80 atoms are the film's.", "cell_in_the_plane_A": [[0.0, 5.623], [-8.076, 0.0]], "symbols": "O Ba Ti O O O Ba Ti O O O Ba Ti O O O Ba Ti O O O Ba Ti O O O Ba Ti O O O Ba Ti O O O Ba Ti O O O Ba Ti O O O Ba Ti O O O Ba Ti O O O Ba Ti O O O Ba Ti O O O Ba Ti O O O Ba Ti O O O Ba Ti O O Nb Nb Nb Nb Nb Nb Nb Nb Nb Nb Nb Nb Nb Nb Nb Nb Nb Nb Nb Nb Nb Nb Nb Nb Nb Nb Nb Nb Nb Nb", "positions_A": "-2.06 4.19 39.12; -4.06 2.82 38.09; -2.02 5.40 37.87; -0.06 0.11 37.94; -2.08 1.55 36.64; -2.07 4.29 36.45; -4.04 5.60 35.12; -1.96 2.71 35.16; -0.09 2.82 35.16; -2.07 4.23 33.69; -2.07 1.41 33.78; -4.04 2.78 32.33; -1.97 -0.08 32.32; -0.09 0.01 32.31; -2.07 1.43 30.90; -2.07 4.23 30.91; -4.05 -0.02 29.51; -1.99 2.76 29.53; -0.08 2.81 29.50; -2.07 4.23 28.06; -2.06 1.41 28.08; -4.07 2.81 26.71; -2.03 -0.02 26.74; -0.05 0.01 26.68; -2.06 1.42 25.23; -2.06 4.22 25.24; -4.07 0.00 23.90; -2.06 2.81 23.95; -0.04 2.82 23.83; -2.08 4.23 22.38; -2.07 1.40 22.38; -4.07 2.82 21.11; -2.01 0.00 21.14; -0.07 5.62 21.04; -1.99 1.42 19.51; -2.00 4.23 19.49; -4.05 5.63 18.32; -2.06 2.80 18.28; -0.28 2.89 17.53; -2.48 1.70 16.62; -6.10 4.19 39.12; -0.02 2.82 38.09; -6.06 5.40 37.87; -4.10 0.11 37.94; -6.11 1.55 36.64; -6.10 4.29 36.45; -8.08 5.60 35.12; -6.00 2.71 35.16; -4.13 2.82 35.16; -6.11 4.23 33.69; -6.10 1.41 33.78; -8.08 2.78 32.33; -6.01 -0.08 32.32; -4.13 0.01 32.31; -6.11 1.43 30.90; -6.10 4.23 30.90; -8.09 -0.02 29.51; -6.02 2.77 29.53; -4.12 2.81 29.50; -6.10 4.23 28.06; -6.10 1.41 28.08; -8.10 2.81 26.71; -6.07 -0.02 26.75; -4.09 0.01 26.67; -6.10 1.43 25.23; -6.10 4.22 25.23; -8.11 0.00 23.91; -6.10 2.82 23.95; -4.08 2.82 23.85; -6.09 4.23 22.36; -6.09 1.39 22.39; -8.10 2.82 21.11; -6.08 0.03 21.13; -4.11 5.63 20.96; -6.20 1.42 19.54; -6.20 4.21 19.42; -0.04 0.00 18.29; -5.93 2.78 18.26; -4.11 2.87 18.29; -5.94 1.29 16.73; -4.24 4.41 6.00; -5.59 3.48 8.25; -4.23 4.41 10.61; -5.58 3.52 12.98; -4.19 4.36 15.13; -6.93 5.35 6.00; -0.20 4.41 8.25; -6.92 5.36 10.62; -0.18 4.41 12.99; -6.82 5.49 15.29; -1.55 0.66 6.00; -2.89 5.35 8.25; -1.54 0.66 10.62; -2.86 5.33 12.96; -1.48 0.57 15.17; -4.24 1.60 6.00; -5.59 0.66 8.25; -4.25 1.61 10.60; -5.58 0.70 13.01; -4.23 1.69 15.37; -6.93 2.53 6.00; -0.20 1.60 8.25; -6.93 2.55 10.64; -0.18 1.62 12.99; -7.01 2.70 15.46; -1.55 3.47 6.00; -2.89 2.54 8.25; -1.54 3.46 10.60; -2.88 2.53 12.95; -1.53 3.41 15.43"}, "notes_on_the_results": {"warnings": ["In the film's middle, bonds have changed by 0.07 Å rms and the spacing by +0.2%. So it is no longer quite the named crystal."]}, "run_times": ["structure search with the learned potential PET-MAD and D3 (110 atoms): 258 s on 16 vCPUs (AMD EPYC).", "r²SCAN+rVV10 relaxation of the stack in our DFT code (110 atoms): 682 s on 16 vCPUs (AMD EPYC).", "r²SCAN+rVV10 gating of the stack with frozen ions in our DFT code, 2 runs (110 atoms): 673 to 804 s each on 16 vCPUs (AMD EPYC).", "r²SCAN+rVV10 dielectric response of the bulk crystal in our DFT code (5 atoms): 34 s on 16 vCPUs (AMD EPYC)."]}